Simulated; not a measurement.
{"formula": "C3H8ClNO4", "space_group": "P2_1/c", "property": "band gap", "method": {"name": "HSE06, without phonons or spin–orbit coupling, but for the values that name the coupling", "program": "dft", "known_error": "In our tests on crystals of molecules or rare-gas atoms, HSE06's gap was 2 to 4.6 eV narrower than our G₀W₀'s and 3.8 narrower than one measured band gap, though 0.3 above one edge of absorption."}, "notes": ["Coordinates of k are in the reciprocal axes of the conventional cell."], "structure": {"cell": {"a": 8.019, "b": 7.972, "c": 9.528, "beta": 100.31}, "sites": [["C", "4e", 0.0776, 0.227, 0.3168], ["C", "4e", 0.1158, 0.1602, 0.6996], ["C", "4e", 0.1473, 0.1558, 0.1947], ["H", "4e", 0.0532, 0.6992, 0.1784], ["H", "4e", 0.0115, 0.1108, 0.6228], ["H", "4e", 0.0678, 0.0786, 0.1169], ["H", "4e", 0.1622, 0.2335, 0.4187], ["H", "4e", 0.2245, 0.0778, 0.7244], ["H", "4e", 0.334, 0.5251, 0.7513], ["H", "4e", 0.3763, 0.1105, 0.1298], ["H", "4e", 0.3967, 0.1692, 0.2998], ["O", "4e", 0.2233, 0.6363, 0.495], ["O", "4e", 0.3228, 0.5828, 0.0183], ["O", "4e", 0.3541, 0.7434, 0.8154], ["O", "4e", 0.4816, 0.1906, 0.9597], ["N", "4e", 0.3249, 0.099, 0.2205], ["Cl", "4e", 0.3523, 0.7514, 0.4682]], "relaxed_in": "r²SCAN+rVV10", "starting_structure": "a measured one from the Crystallography Open Database"}, "values": {"band_gap_eV": 8.17, "gap_type": "indirect", "valence_top_at": "zone-boundary point k = (0.5, 0.5, 0)", "conduction_bottom_at": "Γ", "least_direct_gap_eV": 8.24, "least_direct_gap_at": "Γ", "band_gap_with_spin_orbit_eV": 8.17}, "ground_state": {"method": "r²SCAN+rVV10", "program": "dft", "energy_above_hull_meV_per_atom": 662, "band_gap_eV": 6.91, "magnetic_order": "none"}, "notes_on_the_results": {"notes": ["Spin–orbit coupling doesn't change the gap in r²SCAN on this structure, and so is taken not to change HSE06's.", "The remaining notes are on the crystal's structure and ground state.", "Its volume ends 9% smaller than in the measured structure from which it began. The calculation leaves out thermal and zero-point expansion."]}, "run_times": {"this_property": ["HSE06 single point with band energies (68 atoms, 12 k-points, bands at 6 k-points): 52 s on 16 vCPUs (Intel Xeon).", "r²SCAN single point, 2 runs (68 atoms): 18 s (3×3×3 k-mesh) and 24 s (60 k-points) on 16 vCPUs (Intel Xeon).", "r²SCAN single point with band energies, 3 runs (68 atoms, 3×3×3 k-mesh): from 13 s (bands at 21 k-points) to 68 s (bands at 69 k-points) on 16 vCPUs (Intel Xeon), summing to 1.8 min.", "r²SCAN+SOC single point with band energies (68 atoms, 3×3×3 k-mesh, with a search for the band edges over many further k-points): 26 s on 16 vCPUs (AMD EPYC).", "Together these used 61 vCPU-minutes.", "Of these, the runs added for a study of the band edges with spin–orbit coupling (methods run: r²SCAN, r²SCAN+SOC) used 47 vCPU-minutes.", "A calculation may also rest on runs that weren't added for it."]}}